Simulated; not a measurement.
{"formula": "ZnGa2S4", "space_group": "I-4", "property": "relaxed structure and ground state", "method": {"name": "r²SCAN", "program": "ABINIT 10.8.3", "in_general": "The crystal is relaxed with density functional theory in ABINIT, a plane-wave PAW code, using r²SCAN, a meta-GGA functional, with spin. DFT starts from a learned potential's guess (PET-MAD or PET-OMat) where that lies near the starting structure, and from the starting structure too where the guess goes far. A few collinear magnetic orders are tried wherever a moment survives, and the relaxation keeps the starting symmetry unless such an order lowers it. All this is at 0 K, for perfectly ordered crystals, without zero-point energy, spin–orbit coupling, a Hubbard U or long-range dispersion forces. ABINIT's PAW files are the JTH set, which was made with PBE."}, "structure": {"cell": {"a": 5.313, "c": 10.394}, "sites": [["Zn", "2a", 0, 0, 0], ["Ga", "2b", 0, 0, 0.5], ["Ga", "2c", 0, 0.5, 0.25], ["S", "8g", 0.2411, 0.2499, 0.63]], "relaxed_in": "r²SCAN", "starting_structure": "a calculated one from the Materials Project", "before_relaxation": {"space_group": "I-4", "cell": {"a": 5.309, "c": 10.415}, "sites": [["Zn", "2a", 0, 0, 0], ["Ga", "2b", 0, 0, 0.5], ["Ga", "2c", 0, 0.5, 0.25], ["S", "8g", 0.2409, 0.2506, 0.6301]]}}, "values": {"volume_Å3_per_atom": 20.96, "density_g_per_cm3": 3.77, "formation_energy_eV_per_atom": -0.895, "band_gap_eV": 2.92, "least_direct_gap_eV": 2.92, "magnetic_order": "none"}, "notes_on_the_results": {"notes": ["Relaxed ZnGa₂S₄: space group I-4, 7 atoms in the primitive cell, 20.96 Å³ per atom, 3.77 g/cm³", "Neighbours: Zn has 4 S at 2.34 Å [ZnS₄ tetrahedron]. Ga1 has 4 S at 2.29 Å [GaS₄ tetrahedron]. Ga2 has 4 S at 2.28 Å [GaS₄ tetrahedron, angles 107 to 114°]. S has 2 Ga at 2.28 and 2.29 Å and 1 Zn at 2.34 Å. The shortest Zn–Ga distance is 3.72 Å and Ga–Ga 3.72 Å.", "Formation energy: −0.895 eV per atom, from hcp Zn (space group P6_3/mmc), α-Ga (space group Cmce) and orthorhombic S₈ (space group Fddd).", "Magnetism: no moments survive from a start with parallel spins.", "Band gap (r²SCAN): 2.92 eV, direct, at Γ."]}, "run_times": {"this_calculation": ["ABINIT, r²SCAN single point, 2 runs (7 atoms): 82 s (32 k-points, spin-polarised, light settings) and 1.8 min (128 k-points) on 16 vCPUs (AMD EPYC).", "The learned potential PET-OMat, finite-difference Hessian to precondition DFT's relaxation (7 atoms): 8 s on 4 vCPUs (AMD EPYC).", "ABINIT, r²SCAN relaxation (7 atoms, 32 k-points, 3 steps): 2.5 min on 16 vCPUs (AMD EPYC).", "ABINIT, r²SCAN single point with band energies (7 atoms, 75 k-points, bands at 123 k-points): 3.1 min on 16 vCPUs (AMD EPYC).", "Together these used 2.4 vCPU-hours."]}}